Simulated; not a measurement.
{"step": "Al(CH3CH(CH2)CH3)(Me-amd)* → Al(CH3CH(CH2)CH3)* + Me-amd*", "abbreviations": {"CH3CH(CH2)CH3": "isobutyl, C4H9", "Me-amd": "N,N'-dimethylacetamidinate, C4H9N2"}, "face": "θ-CuAl₂(101)", "about": "Part of a network of reactions for the thermal atomic layer deposition of CuAl2 on itself. The slab was cut from the crystal at rev-vdW-DF2's lattice (a = 6.044, c = 4.870 Å), and is 6.3 Å thick, with its lowest 42% of atoms held and Al and Cu outermost. In rev-vdW-DF2 its surface energy is 20% above that of the lowest face that was tried, (001), at chemical potentials midway between those of the film's equilibria with its two neighbouring solids. In rev-vdW-DF2's tests of this slab with Cl, CO and an adatom, a finer k-mesh than the energies' moved an energy of adsorption by up to 0.03 eV (2.5%), a wider cell (where the site was the same) by 0.01 eV (1.1%), and more held layers by 0.11 eV (10.4%), where the percentages are of those energies' mean size. By rev-vdW-DF2's static energies this ending would take up more Al even at the film's Al-poor limit, so a lone fragment here binds to a face that would probably be partly covered. The film is taken to be this form of the crystal, though it may grow in another, or be amorphous.", "method": "Plane-wave PAW DFT in our DFT code. rev-vdW-DF2 made the structures and vibrations, from starts that learned potentials proposed, and r²SCAN+rVV10, optB88-vdW and RPBE are single points on those structures. optB88-vdW is close kin to rev-vdW-DF2, so their agreement shows little, and RPBE has no dispersion, so it binds large fragments too weakly. A star marks what is adsorbed. Each fragment is alone in its cell on a clean face, where a film that grows is crowded and rough. Energies are electronic, with no zero-point energy unless they say so. The slab is Al64Cu32, with its lowest 40 atoms held, in a cell of 1.88 nm² by 25 Å, with a dipole correction. Its k-mesh is 2×2 shifted for structures and 2×2 shifted for energies, which are extrapolated from a Gaussian smearing of 0.2 eV. Each energy had a search for lower electronic states. rev-vdW-DF2's also tested for a magnet, and the other methods have spin only where it found one. Wavenumbers are with the slab held still, so by the reduced mass the stretch of a bond to one of its atoms is too low, by up to about half where that atom is much the lighter. Reactants and products are each at their lowest found, and apart, from runs that aren't among those timed here. Atoms count as bonded within 1.22 times the sum of their covalent radii plus 0.1 Å, and hollows of different stacking aren't told apart.", "search": "The learned potential PET-MAD began 32 scans, and refined the lowest, which it also tried at 24 other places. Another learned potential climbed from 32 copies of the lowest tops. DFT tried 4 of the lowest paths, and a lower one may exist. Moves between sites and conformers are taken to be faster than the step. One calculator jumped between all these structures, which is the likely cause of any warning on its trajectory's energy.", "known_errors": ["Against 15 barriers of small molecules on Ru, Rh, Ir and NiAl, derived from measurements (three are those of functionals that match molecular beams, one of them RPBE), the mean absolute error was 0.41 eV (46% of the mean size) in rev-vdW-DF2, 0.50 (55%) in r²SCAN+rVV10, 0.35 (39%) in optB88-vdW and 0.16 (18%) in RPBE. On average rev-vdW-DF2 put the 7 from the gas 0.56 eV (77%) too low, the 5 splittings on the surface 0.29 eV (31%) too low and the 3 recombinations 0.28 eV (22%) too high. In rev-vdW-DF2, 29 differences between them of over 0.2 eV (0.87 on average) were 58% off, and 86% had the right sign. So rev-vdW-DF2 missed our pass mark (0.2 eV and 25%, with differences under 50% off and 85% right in sign). RPBE met it. Trends between faces are barely tested. No measured case had a halogen, a precursor or a large ligand, or was on Mo or a silicide.", "In all 26 whole reactions that were checked against tabulated enthalpies (of metal halides, carbonyls and RuO₄), all four methods put the way from the gaseous precursor to the film too far uphill, by a mean 1.6 to 1.9 eV a molecule (47% to 57% of the mean size). Their spread doesn't show this error, and how it's shared among the steps is unknown.", "A random 162 steps were searched again on PET-MAD alone, about three times as hard and from another seed. In rev-vdW-DF2 its top was over 0.1 eV lower (about 14% of a typical barrier) in 24, and that much higher in 11. Only 10 of the lower ones were converged saddles that lead to the products, and those were at most 0.5 eV lower.", "As a test of the program alone, VASP made r²SCAN+rVV10 single points on the same structures for 1099 steps of smaller fragments without spin. Its barriers differed from our DFT code's by a mean 0.004 eV (0.6% of their mean size), and by at most 0.03."], "outcome": "The top is a saddle that was converged on DFT's forces, with a negative curvature along its mode. DFT relaxations from its two sides gave the structures before and after it. Those could stop at 0.05 eV/Å, so either may be a shelf and no true minimum. It's the highest point of a path of several stages, not all of which DFT followed.", "top_above_the_reactants_eV": {"r²SCAN+rVV10": 0.93, "optB88-vdW": 0.71, "RPBE": 0.77}, "reaction_energy_eV": {"rev-vdW-DF2": 0.27, "r²SCAN+rVV10": 0.35, "optB88-vdW": 0.36, "RPBE": 0.06, "range": "0.30 eV, 115% of their mean size (0.09 eV without RPBE)", "signs": "agree"}, "rates": {"about": "By transition-state theory, at kT/h over the highest in free energy of the top and the two sides, with no tunnelling, diffusion or count of equivalent paths. Where two fragments meet, a constant is per site, and is to be multiplied by both coverages. The adsorbate's atoms vibrate harmonically on a rigid slab, with imaginary modes and those under 50 cm⁻¹ raised to that, which understates the entropy of what is loosely bound.", "°C": [200, 300, 400], "forward": {"rev-vdW-DF2_zero_point_change_to_the_top_eV": 0.0, "rev-vdW-DF2_prefactor_over_the_top_at_300_°C_per_s": "9.3e+11", "log10_rate_constant_per_s": {"rev-vdW-DF2": [4.2, 5.5, 6.5], "r²SCAN+rVV10": [2.0, 3.8, 5.0], "optB88-vdW": [4.3, 5.6, 6.6], "RPBE": [3.7, 5.1, 6.1], "range": [2.3, 1.8, 1.6], "range_without_RPBE": [2.3, 1.8, 1.6]}}, "backward": {"rev-vdW-DF2_zero_point_change_to_the_top_eV": -0.01, "rev-vdW-DF2_prefactor_over_the_top_at_300_°C_per_s": "2.2e+12", "log10_rate_constant_per_s": {"rev-vdW-DF2": [7.6, 8.4, 9.0], "r²SCAN+rVV10": [6.3, 7.4, 8.1], "optB88-vdW": [8.7, 9.3, 9.8], "RPBE": [4.9, 6.2, 7.1], "range": [3.8, 3.1, 2.7], "range_without_RPBE": [2.4, 1.9, 1.7]}}}, "in_rev-vdW-DF2": {"apart": {"Al(CH3CH(CH2)CH3)(Me-amd)*": "Al to 1 Al and 1 Cu; N to 1 Al", "Al(CH3CH(CH2)CH3)*": "Al to 5 Al and 1 Cu", "Me-amd*": "N to 1 Al (×2)"}, "along_the_path": {"before": {"eV_against_the_top_on_the_structures_mesh": -0.52, "parting_Al1–N25_Å": 1.93, "bonded": "Al to 2 Al and 1 Cu; N to 1 Al"}, "top": {"eV_against_the_top_on_the_structures_mesh": 0.0, "parting_Al1–N25_Å": 2.97, "bonded": "Al to 1 Al and 1 Cu; N to 1 Al (×2)"}, "after": {"eV_against_the_top_on_the_structures_mesh": -0.41, "parting_Al1–N25_Å": 4.32, "bonded": "Al to 5 Al and 1 Cu; N to 1 Al (×2)"}}, "at_the_top": {"bonds_to_the_slab_Å": {"Al1–Cu(s)": [2.29], "Al1–Al(s)": [2.67], "N19–Al(s)": [1.94], "N25–Al(s)": [2.01]}, "own_bonds_Å": {"Al1–C2": 1.98, "C2–C5": 1.54, "C5–C7": 1.53, "C5–C11": 1.53, "C15–N19": 1.47, "N19–C20": 1.34, "C20–C21": 1.51, "C20–N25": 1.35, "N25–C26": 1.47}, "bader_charge_e": -0.37, "bader_charges_e": {"Al1": 1.29, "C2": -0.69, "C5": 0.09, "C7": 0.02, "C11": 0.01, "C15": 0.31, "N19": -1.37, "C20": 0.99, "C21": 0.01, "N25": -1.36, "C26": 0.3}, "work_function_eV": {"clean": 4.58, "with_it": 3.66}, "d_band_centre_of_the_bonded_atoms_when_clean_eV": -3.3, "largest_move_of_a_slab_atom_Å": 0.71, "wavenumbers_cm-1": "75i 27 39 52 57 66 80 93 107 115 130 158 200 216 227 233 237 246 254 286 298 339 349 364 423 485 516 558 593 615 622 788 813 897 939 944 955 984 996 1001 1023 1076 1087 1105 1135 1142 1147 1160 1174 1287 1315 1345 1348 1362 1365 1374 1383 1406 1411 1426 1432 1433 1438 1439 1445 1447 1453 1463 1487 2877 2898 2901 2903 2909 2911 2939 2944 2955 2971 2973 2975 2977 2997 2999 3001 3023 3071", "structure_Å": "Al1 0.00 0.00 1.60; C2 -0.56 -0.49 3.44; H3 -1.37 -1.24 3.30; H4 0.27 -1.04 3.92; C5 -1.05 0.66 4.33; H6 -1.39 0.23 5.29; C7 0.09 1.64 4.65; H8 0.94 1.13 5.12; H9 -0.25 2.44 5.33; H10 0.45 2.12 3.72; C11 -2.23 1.39 3.70; H12 -2.63 2.17 4.37; H13 -3.06 0.69 3.47; H14 -1.94 1.88 2.76; C15 2.43 -3.89 2.57; H16 3.44 -4.29 2.75; H17 1.89 -4.65 1.98; H18 1.91 -3.77 3.53; N19 2.47 -2.64 1.80; C20 2.92 -1.53 2.41; C21 3.40 -1.62 3.83; H22 2.55 -1.62 4.54; H23 4.06 -0.79 4.09; H24 3.95 -2.56 3.99; N25 2.95 -0.35 1.75; C26 3.33 0.86 2.50; H27 2.80 0.93 3.46; H28 3.05 1.73 1.90; H29 4.42 0.91 2.67; Cu(s) 0.56 -0.60 -0.53; Al(s) 0.54 2.05 -0.04; Al(s) 1.77 -2.67 -0.01; Al(s) 3.14 -0.19 -0.23"}}, "notes": ["Whatever has over nine atoms other than H is in a wider cell than the rest. Each energy is taken against its own cell's clean slab."], "run_times": ["a search for a fragment's poses with the learned potential PET-MAD (125 atoms): 1,154 s on 16 vCPUs (Intel Xeon).", "a search for a step's saddles with the learned potential PET-MAD (125 atoms): 2,778 s on 16 vCPUs (AMD EPYC).", "rev-vdW-DF2 search for a saddle and its ends in our DFT code, with the learned potential PET-MAD choosing the steps, 2 runs (125 atoms): 3,530 to 3,828 s each on 16 vCPUs (Intel Xeon).", "rev-vdW-DF2 relaxation of a slab in our DFT code (96 atoms): 142 s on 16 vCPUs (Intel Xeon).", "rev-vdW-DF2 single point on a slab in our DFT code, with a search for lower electronic states, 3 runs (96 to 125 atoms): 40 to 200 s each on 16 vCPUs (AMD EPYC, Intel Xeon).", "r²SCAN+rVV10 single point on a slab in our DFT code, with a search for lower electronic states, 2 runs (96 to 125 atoms): 136 to 172 s each on 16 vCPUs (AMD EPYC, Intel Xeon).", "optB88-vdW single point on a slab in our DFT code, with a search for lower electronic states, 2 runs (96 to 125 atoms): 31 to 183 s each on 16 vCPUs (AMD EPYC, Intel Xeon).", "RPBE single point on a slab in our DFT code, with a search for lower electronic states, 2 runs (96 to 125 atoms): 27 to 31 s each on 16 vCPUs (AMD EPYC).", "searches for saddles and their ends with a learned potential, and not DFT (125 atoms): 24 s on one shared H100.", "rev-vdW-DF2 force constants of an adsorbate by finite differences in our DFT code, 5 runs (125 atoms): 719 to 1,014 s each on 16 vCPUs (AMD EPYC)."]}